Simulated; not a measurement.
{"formula": "Na2SrZn2O4", "space_group": "C2/m", "property": "band gap", "method": {"name": "HSE06, without phonons or spin–orbit coupling, but for the values that name the coupling", "program": "dft", "known_error": "In our tests on 31 oxides and halides of Zn, Cd, Ga, In, Ge, Sn or Sb, HSE06's gap was nearly always narrower than the measured one, by 0.55 eV on average."}, "notes": ["HSE06's band edges were sought on its k-mesh, at points where the ground state's bands lie at or near their edges, and where its own levels pointed to a narrower gap. So a place that symmetry doesn't fix is usually taken from those bands, and is only rough.", "Coordinates of k are in the reciprocal axes of the conventional cell."], "values": {"band_gap_eV": 3.3, "gap_type": "indirect", "valence_top_at": "near k = (0, 0.17, 0)", "conduction_bottom_at": "Γ", "least_direct_gap_eV": 3.36, "least_direct_gap_at": "Γ", "band_gap_with_spin_orbit_eV": 3.3}, "structure": {"cell": {"a": 11.215, "b": 3.436, "c": 8.399, "beta": 126.31}, "sites": [["Na", "4i", 0.1781, 0, 0.7886], ["Sr", "2a", 0, 0, 0], ["Zn", "4i", 0.3694, 0, 0.6229], ["O", "4i", 0.2316, 0, 0.3412], ["O", "4i", 0.4336, 0, 0.149]], "relaxed_in": "r²SCAN", "starting_structure": "a calculated one from the Alexandria database"}, "ground_state": {"method": "r²SCAN", "program": "dft", "energy_above_hull_meV_per_atom": 47, "band_gap_eV": 2.23, "magnetic_order": "none"}, "notes_on_the_results": {"notes": ["Spin–orbit coupling doesn't change the gap in r²SCAN on this structure, and so is taken not to change HSE06's."]}, "run_times": {"this_property": ["HSE06 single point with band energies (9 atoms, 81 k-points, bands at 7 k-points): 17 s on 16 vCPUs (Intel Xeon).", "r²SCAN+SOC single point with band energies (9 atoms, 81 k-points, with a search for the band edges over many further k-points): 6 s on 16 vCPUs (Intel Xeon).", "Together these used 6.1 vCPU-minutes.", "Of these, the runs added for a study of the band edges with spin–orbit coupling (methods run: r²SCAN+SOC) used 96 vCPU-seconds.", "A calculation may also rest on runs that weren't added for it."]}}